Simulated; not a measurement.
{"material": "Bi on BeTe(110)", "family": "semiconductors under one contact", "design": {"semiconductor": "BeTe", "face": "(110)", "contact": "Bi"}, "name": "Bi on BeTe(110)", "semiconductor": "BeTe", "semiconductor_face": "(110)", "contact": "Bi", "contact_structure": "arsenic type", "contact_space_group": "R-3m", "spin": "none, so any magnetic order is left out", "terminating_element": null, "segregated_element": null, "method": "Periodic cells of alternating semiconductor and contact, each with two interfaces and its own orientation of the contact, which takes the strain. The learned potential PET-MAD chose each cell's endings and arrangement. Our DFT code then relaxed all but the semiconductor's middle in r²SCAN (PAW, 480 eV). A barrier joins r²SCAN's Fermi level to the bulk's HSE06 band edges through the electrostatic potential in that middle, with spin–orbit coupling in the valence edge. It and the interface energy are means of the cell's two interfaces. The interface energy is against the bulk semiconductor and the strained contact, whose strain energy is the learned potential's, at the chemical potentials given, which are in the middle of any range that is left free, and against the pure element for any added atoms. That with no reservoir has each cell at the potentials that favour it least, of those that the two crystals allow. A relaxation has settled once its forces are under 0.12 eV/Å and the next step promises under 0.03 eV, or once they are under 0.35 eV/Å and two steps have gained under 0.03 eV.", "check_against_measurements": {"summary": "The calculated electron barriers were compared with 84 published values, for cleanly laid metals and a few silicides on 16 semiconductors, and their difference between two semiconductors under one contact was 0.42 eV off (root mean square), or 0.38 eV without two partly finished cases. Diamond, SiC, GaN and ZnO were then set aside, as their barriers had been 0.6 to 1.2 eV off in separate checks of changing the contact, and on the other eleven it was 0.30 eV off, against 0.58 eV for predicting none, with barriers that were 0.16 eV too low on average, and nearly 0.4 eV on ZnS, ZnTe and CdTe. The difference between two contacts on one III–V crystal was worse than predicting none, and so was that between two nitrides or other such compounds on Si or Ge. On Ge, counting a later comparison, six of the seven contacts that were calculated under 0.35 eV measure 0.49 to 0.60. The ordered alloys, InAs, GaSb, AlSb, AlP, BP, BAs, BeTe, CdSe, the polar faces of CdS, compound contacts on any of these but Si and Ge, hole barriers, interface energies and the effect of changing the face are unchecked.", "properties": {"electron barrier": {"bar": "missed, with an error in a change of 0.42 eV, against a bar of 0.40 and 1.50 for predicting no change, once two partly finished cases are counted", "least_change_taken_as_resolved": "0.45 eV"}}, "failed": {"a barrier's change between two contacts on one III–V crystal": "an error in a change of 0.22 eV, against a bar of 0.40 and 0.17 for predicting no change", "a barrier's change between two nitrides or other such compounds on Si or Ge": "an error in a change of 0.36 eV, against a bar of 0.40 and 0.26 for predicting no change"}}, "notes": ["every interface is clean and at 0 K; the search lets the outer 3 to 4 Å of each crystal mix, which for a reactive metal can take up most or all of the contact, as that may be only 11 Å thick", "the search is short and can miss the lowest arrangement, and the barriers have no image lowering or band bending", "the k-mesh is shifted to leave out the zone's centre, so states at a band's very edge aren't sampled; a negative barrier means that the Fermi level lies in the band, and its size is rough", "VASP supplied the band edges' small steps from the k-mesh to the true extrema, and the spin–orbit shift"], "electron_barrier_eV": 1.35, "hole_barrier_eV": 1.06, "hse06_band_gap_eV": 2.41, "interface_energy_J_per_m2": 0.64, "interface_energy_with_no_reservoir_J_per_m2": 0.7, "values_are": "means over the cells", "cells_without_a_result": 0, "barrier_standard_error_eV": 0.18, "barrier_standard_error_is": "from these cells' scatter", "chemical_potentials_against_the_elements_eV": {"Be": -0.47, "Te": -0.47, "Bi": 0.0}, "cells": [{"contact_face": "(0001)", "contact_strains_percent": [2.0, -0.1], "area_angstrom2": 90.6, "formula": "Be54Bi42Te56", "electron_barrier_eV": 1.15, "hole_barrier_eV": 1.26, "interface_energy_J_per_m2": 0.58, "k_mesh": [4, 2, 1], "largest_force_eV_per_angstrom": 0.094, "relaxation_settled": true, "thickest_mixed_layer_angstrom": 0.0, "contact_atoms": 42, "contact_atoms_over_3.6_angstrom_from_the_semiconductors": 40, "structure_from_the_learned_potential": {"lattice_angstrom": [[-8.005, 0.0, 0.0], [-4.002, -11.32, 0.0], [-3.452, -4.037, 46.979]], "species": ["Bi", "Bi", "Bi", "Bi", "Bi", "Bi", "Bi", "Bi", "Bi", "Bi", "Bi", "Te", "Te", "Te", "Te", "Be", "Be", "Be", "Te", "Te", "Te", "Be", "Be", "Be", "Be", "Te", "Be", "Be", "Be", "Be", "Te", "Te", "Te", "Te", "Te", "Te", "Te", "Te", "Be", "Be", "Be", "Be", "Te", "Te", "Te", "Te", "Be", "Be", "Be", "Be", "Te", "Te", "Te", "Te", "Be", "Be", "Be", "Be", "Te", "Te", "Te", "Te", "Be", "Be", "Be", "Be", "Te", "Te", "Te", "Te", "Be", "Be", "Be", "Be", "Te", "Te", "Te", "Te", "Be", "Be", "Be", "Be", "Te", "Te", "Te", "Te", "Be", "Be", "Be", "Be", "Te", "Te", "Te", "Te", "Be", "Be", "Be", "Be", "Be", "Be", "Be", "Be", "Te", "Te", "Te", "Te", "Te", "Te", "Te", "Te", "Be", "Be", "Be", "Be", "Be", "Be", "Be", "Te", "Te", "Te", "Te", "Bi", "Bi", "Bi", "Bi", "Bi", "Bi", "Bi", "Bi", "Bi", "Bi", "Bi", "Bi", "Bi", "Bi", "Bi", "Bi", "Bi", "Bi", "Bi", "Bi", "Bi", "Bi", "Bi", "Bi", "Bi", "Bi", "Bi", "Bi", "Bi", "Bi", "Bi"], "cartesian_positions_angstrom": [[-4.639, -9.485, -17.16], [-8.781, -7.157, -17.107], [-4.613, -4.825, -17.092], [-8.662, -2.639, -17.079], [-4.687, -0.348, -17.07], [-6.038, -7.2, -15.696], [-2.022, -0.349, -15.518], [-6.018, -2.622, -15.495], [-10.044, -9.419, -15.474], [-2.006, -4.873, -15.453], [-5.993, -8.688, -12.696], [-8.155, -6.796, -12.217], [-3.836, -6.785, -12.218], [-3.993, -1.325, -12.161], [-8.007, -1.326, -12.159], [-10.001, -8.133, -11.598], [-6.001, -2.444, -11.554], [-2.0, -2.456, -11.54], [-6.0, -4.246, -10.009], [-10.002, -9.908, -10.032], [-1.995, -4.257, -9.995], [-8.007, -0.04, -10.049], [-3.993, -0.04, -10.049], [-7.983, -5.667, -10.02], [-4.015, -5.664, -10.018], [-6.0, -9.962, -9.92], [-10.004, -8.495, -7.994], [-6.002, -2.837, -7.975], [-1.999, -2.817, -7.969], [-6.002, -8.471, -7.976], [-8.003, -7.076, -8.026], [-3.999, -7.077, -8.026], [-7.992, -1.418, -8.014], [-4.009, -1.419, -8.014], [-10.006, -9.905, -6.004], [-6.004, -9.905, -6.004], [-6.004, -4.245, -6.004], [-2.001, -4.245, -6.004], [-8.005, -5.66, -6.004], [-4.002, -5.66, -6.004], [-4.002, 0.0, -6.004], [-8.005, 0.0, -6.004], [-8.005, -7.075, -4.002], [-4.002, -7.075, -4.002], [-4.002, -1.415, -4.002], [-8.005, -1.415, -4.002], [-6.004, -2.83, -4.002], [-2.001, -2.83, -4.002], [-6.004, -8.49, -4.002], [-10.006, -8.49, -4.002], [-6.004, -4.245, -2.001], [-2.001, -4.245, -2.001], [-6.004, -9.905, -2.001], [-10.006, -9.905, -2.001], [-4.002, 0.0, -2.001], [-8.005, 0.0, -2.001], [-4.002, -5.66, -2.001], [-8.005, -5.66, -2.001], [-4.002, -1.415, 0.0], [-8.005, -1.415, 0.0], [-4.002, -7.075, 0.0], [-8.005, -7.075, 0.0], [-6.004, -8.49, 0.0], [-10.006, -8.49, 0.0], [-2.001, -2.83, 0.0], [-6.004, -2.83, 0.0], [-6.004, -9.905, 2.001], [-10.006, -9.905, 2.001], [-2.001, -4.245, 2.001], [-6.004, -4.245, 2.001], [-4.002, -5.66, 2.001], [-8.005, -5.66, 2.001], [0.0, 0.0, 2.001], [-4.002, 0.0, 2.001], [-4.002, -7.075, 4.002], [-8.005, -7.075, 4.002], [-8.005, -1.415, 4.002], [-4.002, -1.415, 4.002], [-2.001, -2.83, 4.002], [-6.004, -2.83, 4.002], [-10.006, -8.49, 4.002], [-6.004, -8.49, 4.002], [-2.001, -4.245, 6.004], [-6.004, -4.245, 6.004], [-10.006, -9.905, 6.004], [-6.004, -9.905, 6.004], [0.0, 0.0, 6.004], [-4.002, 0.0, 6.004], [-8.005, -5.66, 6.004], [-4.002, -5.66, 6.004], [-8.006, -1.434, 7.996], [-8.007, -7.082, 8.003], [-4.004, -1.428, 7.998], [-4.004, -7.079, 8.01], [-10.012, -8.496, 8.001], [-6.003, -8.495, 8.001], [-6.005, -2.839, 8.003], [-2.005, -2.838, 8.003], [-4.007, 0.002, 9.963], [-8.009, -0.021, 9.966], [-8.009, -5.65, 9.975], [-4.007, -5.669, 9.997], [-10.019, -9.921, 10.008], [-5.998, -9.92, 10.009], [-6.007, -4.255, 10.027], [-2.005, -4.254, 10.028], [-8.012, -7.142, 11.916], [-4.008, -1.436, 11.992], [-8.01, -1.428, 12.005], [-4.008, -7.09, 12.027], [-1.991, -2.844, 12.02], [-6.025, -2.845, 12.019], [-10.006, -8.539, 12.039], [-6.017, -8.54, 12.041], [-8.011, -10.949, 13.528], [-4.011, -10.942, 13.543], [-4.007, -5.307, 13.583], [-10.008, -9.824, 14.153], [-6.015, -9.822, 14.156], [-5.855, -3.98, 14.214], [-2.17, -3.964, 14.223], [-8.019, -5.869, 14.696], [-3.964, -2.086, 17.455], [-3.923, -6.634, 17.473], [-11.961, -11.161, 17.497], [-7.951, -8.885, 17.517], [-7.941, -4.411, 17.705], [-5.285, -8.878, 19.062], [-5.314, 0.152, 19.078], [-1.36, -2.033, 19.097], [-5.189, -4.37, 19.102], [-9.335, -6.697, 19.16], [-6.662, -2.134, 21.627], [-2.66, 0.109, 21.631], [-10.674, -8.94, 21.639], [-6.664, -6.676, 21.634], [-2.674, -4.41, 21.645], [-4.013, -6.672, 23.217], [-8.001, -4.402, 23.202], [-4.019, -2.137, 23.218], [-0.008, 0.113, 23.215], [-8.016, -8.926, 23.208], [-5.416, -4.412, 25.763], [-1.409, -2.151, 25.754], [-5.42, 0.115, 25.768], [-5.407, -8.94, 25.762], [-9.406, -6.694, 25.748], [-10.763, -8.93, 27.342], [-6.765, -6.687, 27.346], [-2.751, -4.42, 27.324], [-6.761, -2.151, 27.337], [-2.75, 0.112, 27.332]]}, "structure_relaxed_in_r2scan": {"lattice_angstrom": [[-8.005, 0.0, 0.0], [-4.002, -11.32, 0.0], [-3.337, -4.137, 46.825]], "species": ["Bi", "Bi", "Bi", "Bi", "Bi", "Bi", "Bi", "Bi", "Bi", "Bi", "Bi", "Te", "Te", "Te", "Te", "Be", "Be", "Be", "Te", "Te", "Te", "Be", "Be", "Be", "Be", "Te", "Be", "Be", "Be", "Be", "Te", "Te", "Te", "Te", "Te", "Te", "Te", "Te", "Be", "Be", "Be", "Be", "Te", "Te", "Te", "Te", "Be", "Be", "Be", "Be", "Te", "Te", "Te", "Te", "Be", "Be", "Be", "Be", "Te", "Te", "Te", "Te", "Be", "Be", "Be", "Be", "Te", "Te", "Te", "Te", "Be", "Be", "Be", "Be", "Te", "Te", "Te", "Te", "Be", "Be", "Be", "Be", "Te", "Te", "Te", "Te", "Be", "Be", "Be", "Be", "Te", "Te", "Te", "Te", "Be", "Be", "Be", "Be", "Be", "Be", "Be", "Be", "Te", "Te", "Te", "Te", "Te", "Te", "Te", "Te", "Be", "Be", "Be", "Be", "Be", "Be", "Be", "Te", "Te", "Te", "Te", "Bi", "Bi", "Bi", "Bi", "Bi", "Bi", "Bi", "Bi", "Bi", "Bi", "Bi", "Bi", "Bi", "Bi", "Bi", "Bi", "Bi", "Bi", "Bi", "Bi", "Bi", "Bi", "Bi", "Bi", "Bi", "Bi", "Bi", "Bi", "Bi", "Bi", "Bi"], "cartesian_positions_angstrom": [[-4.615, -9.441, -17.067], [-8.832, -7.131, -16.999], [-4.461, -4.602, -17.115], [-8.579, -2.522, -17.038], [-4.679, -0.227, -16.966], [-6.018, -7.067, -15.736], [-2.018, -0.279, -15.417], [-5.955, -2.541, -15.428], [-10.058, -9.356, -15.295], [-1.935, -4.732, -15.399], [-6.038, -8.632, -12.991], [-8.172, -6.769, -12.243], [-3.869, -6.776, -12.274], [-3.994, -1.316, -12.117], [-8.008, -1.322, -12.128], [-10.023, -8.15, -11.7], [-6.001, -2.463, -11.558], [-1.998, -2.46, -11.53], [-6.004, -4.262, -10.002], [-10.009, -9.89, -10.052], [-2.004, -4.27, -9.992], [-8.039, 0.006, -10.032], [-3.97, 0.01, -10.026], [-7.989, -5.691, -10.032], [-4.023, -5.694, -10.048], [-6.004, -9.91, -9.968], [-10.008, -8.49, -8.013], [-6.004, -2.832, -7.982], [-2.003, -2.816, -7.978], [-6.003, -8.506, -8.005], [-8.001, -7.078, -8.018], [-4.007, -7.076, -8.024], [-7.996, -1.411, -8.013], [-4.013, -1.41, -8.011], [-10.006, -9.905, -6.004], [-6.004, -9.905, -6.004], [-6.004, -4.245, -6.004], [-2.001, -4.245, -6.004], [-8.005, -5.66, -6.004], [-4.002, -5.66, -6.004], [-4.002, 0.0, -6.004], [-8.005, 0.0, -6.004], [-8.005, -7.075, -4.002], [-4.002, -7.075, -4.002], [-4.002, -1.415, -4.002], [-8.005, -1.415, -4.002], [-6.004, -2.83, -4.002], [-2.001, -2.83, -4.002], [-6.004, -8.49, -4.002], [-10.006, -8.49, -4.002], [-6.004, -4.245, -2.001], [-2.001, -4.245, -2.001], [-6.004, -9.905, -2.001], [-10.006, -9.905, -2.001], [-4.002, 0.0, -2.001], [-8.005, 0.0, -2.001], [-4.002, -5.66, -2.001], [-8.005, -5.66, -2.001], [-4.002, -1.415, 0.0], [-8.005, -1.415, 0.0], [-4.002, -7.075, 0.0], [-8.005, -7.075, 0.0], [-6.004, -8.49, 0.0], [-10.006, -8.49, 0.0], [-2.001, -2.83, 0.0], [-6.004, -2.83, 0.0], [-6.004, -9.905, 2.001], [-10.006, -9.905, 2.001], [-2.001, -4.245, 2.001], [-6.004, -4.245, 2.001], [-4.002, -5.66, 2.001], [-8.005, -5.66, 2.001], [0.0, 0.0, 2.001], [-4.002, 0.0, 2.001], [-4.002, -7.075, 4.002], [-8.005, -7.075, 4.002], [-8.005, -1.415, 4.002], [-4.002, -1.415, 4.002], [-2.001, -2.83, 4.002], [-6.004, -2.83, 4.002], [-10.006, -8.49, 4.002], [-6.004, -8.49, 4.002], [-2.001, -4.245, 6.004], [-6.004, -4.245, 6.004], [-10.006, -9.905, 6.004], [-6.004, -9.905, 6.004], [0.0, 0.0, 6.004], [-4.002, 0.0, 6.004], [-8.005, -5.66, 6.004], [-4.002, -5.66, 6.004], [-8.004, -1.43, 7.996], [-8.004, -7.078, 7.994], [-4.002, -1.422, 8.0], [-4.001, -7.075, 8.015], [-10.004, -8.495, 8.008], [-6.003, -8.494, 8.007], [-6.002, -2.842, 8.016], [-2.002, -2.842, 8.018], [-3.999, 0.005, 9.977], [-8.004, -0.013, 9.976], [-8.004, -5.692, 10.006], [-4.0, -5.665, 10.02], [-10.014, -9.911, 10.014], [-5.991, -9.908, 10.011], [-6.008, -4.258, 10.027], [-1.993, -4.256, 10.032], [-8.003, -7.084, 11.976], [-3.998, -1.448, 11.994], [-8.003, -1.438, 12.003], [-3.998, -7.072, 12.052], [-1.978, -2.87, 12.053], [-6.019, -2.866, 12.038], [-9.965, -8.493, 12.035], [-6.04, -8.489, 12.028], [-8.004, -10.956, 13.531], [-4.003, -10.955, 13.555], [-3.986, -5.313, 13.67], [-10.0, -9.821, 14.135], [-6.009, -9.813, 14.123], [-5.836, -3.942, 14.256], [-2.135, -3.953, 14.284], [-7.971, -5.792, 15.029], [-4.062, -1.958, 17.445], [-3.982, -6.612, 17.367], [-12.069, -11.088, 17.485], [-8.005, -8.889, 17.478], [-8.008, -4.303, 17.802], [-5.355, -8.796, 19.052], [-5.441, 0.231, 19.101], [-1.557, -1.814, 19.174], [-5.173, -4.353, 19.037], [-9.411, -6.698, 19.103], [-6.653, -2.122, 21.579], [-2.655, 0.114, 21.633], [-10.696, -8.877, 21.634], [-6.706, -6.621, 21.617], [-2.704, -4.41, 21.614], [-4.074, -6.623, 23.235], [-8.045, -4.332, 23.182], [-4.054, -2.145, 23.228], [0.003, 0.122, 23.191], [-8.057, -8.867, 23.196], [-5.315, -4.384, 25.706], [-1.292, -2.112, 25.691], [-5.335, 0.134, 25.72], [-5.339, -8.939, 25.692], [-9.342, -6.731, 25.656], [-10.723, -8.923, 27.306], [-6.722, -6.702, 27.29], [-2.657, -4.402, 27.226], [-6.66, -2.127, 27.302], [-2.68, 0.134, 27.291]]}}, {"contact_face": "(01-12)", "contact_strains_percent": [6.7, -4.2], "area_angstrom2": 90.6, "formula": "Be59Bi41Te60", "electron_barrier_eV": 1.19, "hole_barrier_eV": 1.22, "interface_energy_J_per_m2": 0.64, "rough_electron_barriers_at_the_semiconductors_upper_and_lower_faces_from_the_field_in_its_middle_eV": [1.35, 1.03], "k_mesh": [4, 2, 1], "largest_force_eV_per_angstrom": 0.076, "relaxation_settled": true, "thickest_mixed_layer_angstrom": 0.0, "contact_atoms": 41, "contact_atoms_over_3.6_angstrom_from_the_semiconductors": 40, "structure_from_the_learned_potential": {"lattice_angstrom": [[4.002, 5.66, 0.0], [-12.007, 5.66, 0.0], [-3.657, 1.416, 48.434]], "species": ["Bi", "Bi", "Bi", "Bi", "Bi", "Bi", "Bi", "Bi", "Te", "Te", "Te", "Te", "Be", "Be", "Be", "Be", "Be", "Be", "Be", "Be", "Te", "Te", "Te", "Te", "Te", "Te", "Te", "Te", "Be", "Be", "Be", "Be", "Be", "Be", "Be", "Be", "Te", "Te", "Te", "Te", "Te", "Te", "Te", "Te", "Be", "Be", "Be", "Be", "Te", "Te", "Te", "Te", "Be", "Be", "Be", "Be", "Te", "Te", "Te", "Te", "Be", "Be", "Be", "Be", "Te", "Te", "Te", "Te", "Be", "Be", "Be", "Be", "Te", "Te", "Te", "Te", "Be", "Be", "Be", "Be", "Te", "Te", "Te", "Te", "Be", "Be", "Be", "Be", "Te", "Te", "Te", "Te", "Be", "Be", "Be", "Be", "Te", "Te", "Te", "Te", "Be", "Be", "Be", "Be", "Be", "Be", "Be", "Be", "Te", "Te", "Te", "Te", "Te", "Te", "Te", "Te", "Be", "Be", "Be", "Be", "Be", "Be", "Be", "Te", "Te", "Te", "Te", "Bi", "Bi", "Bi", "Bi", "Bi", "Bi", "Bi", "Bi", "Bi", "Bi", "Bi", "Bi", "Bi", "Bi", "Bi", "Bi", "Bi", "Bi", "Bi", "Bi", "Bi", "Bi", "Bi", "Bi", "Bi", "Bi", "Bi", "Bi", "Bi", "Bi", "Bi", "Bi", "Bi"], "cartesian_positions_angstrom": [[0.632, 6.776, -17.79], [-4.383, 5.379, -17.7], [1.612, 2.512, -17.736], [-5.4, 9.624, -17.717], [-6.918, 7.03, -17.772], [4.076, 5.588, -17.723], [-1.895, 8.432, -17.726], [-0.889, 4.191, -17.672], [-9.998, 7.148, -14.148], [-1.996, 1.505, -14.163], [-6.004, 7.155, -14.135], [-2.0, 7.146, -14.154], [-8.003, 6.023, -13.524], [-4.002, 6.024, -13.54], [0.009, 6.032, -13.537], [-0.002, 0.369, -13.549], [-10.003, 8.474, -12.057], [-2.0, 2.807, -12.058], [-2.0, 8.465, -12.06], [-6.008, 8.477, -12.042], [-8.003, 4.222, -11.994], [0.002, 4.228, -12.004], [-8.005, 9.894, -12.003], [-4.002, 4.225, -12.003], [-10.004, 7.076, -10.022], [-1.999, 7.074, -10.022], [-6.003, 7.076, -10.015], [-2.0, 1.415, -10.021], [-8.004, 5.657, -9.981], [0.002, 5.656, -9.984], [-8.005, 11.319, -9.982], [-4.001, 5.657, -9.985], [-10.007, 8.486, -8.006], [-2.0, 8.485, -8.006], [-6.004, 8.488, -8.003], [-2.002, 2.825, -8.006], [0.0, 4.24, -8.001], [-8.005, 9.9, -8.0], [-8.003, 4.24, -8.0], [-4.002, 4.241, -8.002], [-6.004, 7.075, -6.004], [-2.001, 7.075, -6.004], [-10.006, 7.075, -6.004], [-2.001, 1.415, -6.004], [-8.005, 5.66, -6.004], [-4.002, 5.66, -6.004], [0.0, 0.0, -6.004], [0.0, 5.66, -6.004], [-8.005, 4.245, -4.002], [-4.002, 4.245, -4.002], [-8.005, 9.905, -4.002], [0.0, 4.245, -4.002], [-6.004, 8.49, -4.002], [-6.004, 2.83, -4.002], [2.001, 2.83, -4.002], [-2.001, 2.83, -4.002], [-6.004, 7.075, -2.001], [-2.001, 7.075, -2.001], [-10.006, 7.075, -2.001], [-2.001, 1.415, -2.001], [-8.005, 5.66, -2.001], [-4.002, 5.66, -2.001], [0.0, 0.0, -2.001], [0.0, 5.66, -2.001], [-8.005, 4.245, 0.0], [-4.002, 4.245, 0.0], [-8.005, 9.905, 0.0], [0.0, 4.245, 0.0], [-6.004, 8.49, 0.0], [-6.004, 2.83, 0.0], [2.001, 2.83, 0.0], [-2.001, 2.83, 0.0], [-6.004, 7.075, 2.001], [-2.001, 7.075, 2.001], [-10.006, 7.075, 2.001], [-2.001, 1.415, 2.001], [-8.005, 5.66, 2.001], [-4.002, 5.66, 2.001], [0.0, 0.0, 2.001], [0.0, 5.66, 2.001], [-8.005, 4.245, 4.002], [-4.002, 4.245, 4.002], [-8.005, 9.905, 4.002], [0.0, 4.245, 4.002], [-6.004, 8.49, 4.002], [-6.004, 2.83, 4.002], [2.001, 2.83, 4.002], [-2.001, 2.83, 4.002], [-6.004, 7.075, 6.004], [-2.001, 7.075, 6.004], [-10.006, 7.075, 6.004], [-2.001, 1.415, 6.004], [-8.005, 5.66, 6.004], [-4.002, 5.66, 6.004], [0.0, 0.0, 6.004], [0.0, 5.66, 6.004], [-0.001, 4.233, 7.996], [-4.002, 4.237, 8.003], [-8.009, 4.235, 7.996], [-8.01, 9.9, 8.007], [-2.002, 8.484, 8.003], [-10.01, 8.482, 8.008], [-2.004, 2.822, 8.005], [-6.01, 8.484, 8.005], [-8.009, 5.66, 9.974], [-0.004, 5.653, 9.968], [-4.006, 5.659, 9.982], [-8.016, 11.317, 9.991], [-1.999, 7.066, 10.013], [-6.014, 7.064, 10.016], [-2.011, 1.413, 10.026], [-10.009, 7.066, 10.028], [-8.004, 4.216, 11.939], [-0.009, 4.224, 11.993], [-4.022, 4.247, 12.012], [-8.009, 9.885, 12.018], [-10.005, 8.472, 12.031], [-5.991, 8.473, 12.012], [-2.023, 8.46, 12.044], [-2.026, 2.818, 12.053], [-0.006, 6.039, 13.506], [-3.941, 6.05, 13.542], [-0.083, 0.364, 13.551], [-1.967, 7.168, 14.17], [-10.227, 7.339, 14.217], [-2.045, 1.513, 14.161], [-5.785, 7.384, 14.213], [-7.998, 5.534, 14.817], [-2.143, 3.919, 17.865], [-3.14, 8.172, 17.875], [2.861, 5.314, 17.872], [-8.145, 6.69, 17.892], [-5.7, 9.768, 17.91], [1.35, 2.718, 17.866], [0.348, 6.978, 17.907], [-4.66, 5.582, 17.907], [-2.677, 8.396, 20.996], [-7.657, 6.966, 21.129], [3.322, 5.554, 21.002], [-1.67, 4.138, 20.974], [-6.108, 9.582, 21.054], [0.903, 2.502, 20.982], [-0.105, 6.755, 21.001], [-5.086, 5.338, 21.039], [-4.605, 5.592, 24.335], [-5.594, 9.853, 24.311], [1.422, 2.771, 24.266], [0.409, 7.009, 24.305], [-8.065, 6.783, 24.284], [2.908, 5.36, 24.294], [-2.1, 3.937, 24.3], [-3.104, 8.178, 24.281], [-2.59, 8.429, 27.549], [-7.602, 7.006, 27.67], [3.39, 5.591, 27.608], [-1.605, 4.176, 27.566], [-6.041, 9.622, 27.602], [0.963, 2.539, 27.566], [-0.028, 6.782, 27.585], [-5.023, 5.382, 27.634]]}, "structure_relaxed_in_r2scan": {"lattice_angstrom": [[4.002, 5.66, 0.0], [-12.007, 5.66, 0.0], [-3.593, 1.402, 48.642]], "species": ["Bi", "Bi", "Bi", "Bi", "Bi", "Bi", "Bi", "Bi", "Te", "Te", "Te", "Te", "Be", "Be", "Be", "Be", "Be", "Be", "Be", "Be", "Te", "Te", "Te", "Te", "Te", "Te", "Te", "Te", "Be", "Be", "Be", "Be", "Be", "Be", "Be", "Be", "Te", "Te", "Te", "Te", "Te", "Te", "Te", "Te", "Be", "Be", "Be", "Be", "Te", "Te", "Te", "Te", "Be", "Be", "Be", "Be", "Te", "Te", "Te", "Te", "Be", "Be", "Be", "Be", "Te", "Te", "Te", "Te", "Be", "Be", "Be", "Be", "Te", "Te", "Te", "Te", "Be", "Be", "Be", "Be", "Te", "Te", "Te", "Te", "Be", "Be", "Be", "Be", "Te", "Te", "Te", "Te", "Be", "Be", "Be", "Be", "Te", "Te", "Te", "Te", "Be", "Be", "Be", "Be", "Be", "Be", "Be", "Be", "Te", "Te", "Te", "Te", "Te", "Te", "Te", "Te", "Be", "Be", "Be", "Be", "Be", "Be", "Be", "Te", "Te", "Te", "Te", "Bi", "Bi", "Bi", "Bi", "Bi", "Bi", "Bi", "Bi", "Bi", "Bi", "Bi", "Bi", "Bi", "Bi", "Bi", "Bi", "Bi", "Bi", "Bi", "Bi", "Bi", "Bi", "Bi", "Bi", "Bi", "Bi", "Bi", "Bi", "Bi", "Bi", "Bi", "Bi", "Bi"], "cartesian_positions_angstrom": [[0.585, 6.832, -17.893], [-4.397, 5.438, -17.75], [1.59, 2.582, -17.882], [-5.423, 9.673, -17.863], [-6.952, 7.054, -17.93], [4.046, 5.619, -17.822], [-1.948, 8.448, -17.824], [-0.942, 4.192, -17.823], [-9.991, 7.151, -14.122], [-1.993, 1.498, -14.145], [-5.996, 7.154, -14.111], [-1.997, 7.145, -14.118], [-7.996, 6.021, -13.517], [-3.997, 6.009, -13.537], [0.013, 6.016, -13.543], [0.004, 0.355, -13.558], [-9.996, 8.465, -12.046], [-1.994, 2.801, -12.055], [-1.996, 8.461, -12.044], [-6.002, 8.469, -12.036], [-7.998, 4.217, -11.978], [0.008, 4.219, -11.99], [-7.999, 9.887, -11.99], [-3.996, 4.214, -11.986], [-10.001, 7.076, -10.008], [-1.997, 7.072, -10.008], [-6.0, 7.074, -10.005], [-1.996, 1.415, -10.014], [-8.002, 5.654, -9.977], [0.004, 5.652, -9.984], [-8.002, 11.315, -9.983], [-4.0, 5.651, -9.982], [-10.005, 8.484, -8.003], [-2.0, 8.483, -8.004], [-6.003, 8.484, -8.002], [-2.0, 2.823, -8.006], [0.002, 4.24, -7.995], [-8.003, 9.902, -7.995], [-8.002, 4.239, -7.992], [-4.0, 4.239, -7.995], [-6.004, 7.075, -6.004], [-2.001, 7.075, -6.004], [-10.006, 7.075, -6.004], [-2.001, 1.415, -6.004], [-8.005, 5.66, -6.004], [-4.002, 5.66, -6.004], [0.0, 0.0, -6.004], [0.0, 5.66, -6.004], [-8.005, 4.245, -4.002], [-4.002, 4.245, -4.002], [-8.005, 9.905, -4.002], [0.0, 4.245, -4.002], [-6.004, 8.49, -4.002], [-6.004, 2.83, -4.002], [2.001, 2.83, -4.002], [-2.001, 2.83, -4.002], [-6.004, 7.075, -2.001], [-2.001, 7.075, -2.001], [-10.006, 7.075, -2.001], [-2.001, 1.415, -2.001], [-8.005, 5.66, -2.001], [-4.002, 5.66, -2.001], [0.0, 0.0, -2.001], [0.0, 5.66, -2.001], [-8.005, 4.245, 0.0], [-4.002, 4.245, 0.0], [-8.005, 9.905, 0.0], [0.0, 4.245, 0.0], [-6.004, 8.49, 0.0], [-6.004, 2.83, 0.0], [2.001, 2.83, 0.0], [-2.001, 2.83, 0.0], [-6.004, 7.075, 2.001], [-2.001, 7.075, 2.001], [-10.006, 7.075, 2.001], [-2.001, 1.415, 2.001], [-8.005, 5.66, 2.001], [-4.002, 5.66, 2.001], [0.0, 0.0, 2.001], [0.0, 5.66, 2.001], [-8.005, 4.245, 4.002], [-4.002, 4.245, 4.002], [-8.005, 9.905, 4.002], [0.0, 4.245, 4.002], [-6.004, 8.49, 4.002], [-6.004, 2.83, 4.002], [2.001, 2.83, 4.002], [-2.001, 2.83, 4.002], [-6.004, 7.075, 6.004], [-2.001, 7.075, 6.004], [-10.006, 7.075, 6.004], [-2.001, 1.415, 6.004], [-8.005, 5.66, 6.004], [-4.002, 5.66, 6.004], [0.0, 0.0, 6.004], [0.0, 5.66, 6.004], [0.005, 4.236, 7.986], [-3.999, 4.244, 7.996], [-8.004, 4.236, 7.979], [-8.004, 9.903, 8.0], [-2.001, 8.488, 8.003], [-10.003, 8.481, 8.011], [-2.002, 2.827, 8.003], [-6.0, 8.482, 8.011], [-7.994, 5.624, 9.984], [0.001, 5.657, 9.962], [-4.0, 5.67, 9.981], [-8.004, 11.316, 9.994], [-1.986, 7.075, 10.0], [-6.011, 7.063, 10.002], [-2.002, 1.419, 10.007], [-9.994, 7.061, 10.01], [-7.996, 4.245, 11.954], [0.008, 4.212, 11.964], [-4.013, 4.259, 11.999], [-7.985, 9.873, 12.001], [-9.981, 8.454, 12.023], [-5.941, 8.475, 12.007], [-2.038, 8.498, 12.016], [-2.02, 2.83, 12.031], [0.009, 6.025, 13.485], [-3.94, 6.065, 13.553], [-0.06, 0.355, 13.54], [-1.941, 7.179, 14.119], [-10.204, 7.322, 14.202], [-2.031, 1.515, 14.111], [-5.779, 7.396, 14.218], [-7.987, 5.564, 15.074], [-2.195, 3.949, 17.856], [-3.164, 8.216, 17.842], [2.847, 5.383, 17.842], [-8.196, 6.788, 17.928], [-5.726, 9.762, 17.94], [1.276, 2.78, 17.824], [0.291, 6.976, 17.897], [-4.723, 5.584, 17.873], [-2.705, 8.395, 20.975], [-7.679, 6.983, 21.268], [3.301, 5.572, 20.979], [-1.702, 4.136, 20.981], [-6.113, 9.639, 21.112], [0.904, 2.552, 20.932], [-0.121, 6.787, 20.999], [-5.101, 5.377, 21.026], [-4.611, 5.566, 24.35], [-5.59, 9.845, 24.374], [1.433, 2.802, 24.29], [0.394, 6.999, 24.357], [-8.031, 6.834, 24.377], [2.938, 5.418, 24.313], [-2.09, 3.958, 24.322], [-3.094, 8.202, 24.304], [-2.599, 8.425, 27.641], [-7.582, 7.024, 27.829], [3.407, 5.588, 27.664], [-1.596, 4.178, 27.647], [-6.0, 9.663, 27.723], [0.992, 2.576, 27.6], [-0.011, 6.827, 27.68], [-5.007, 5.41, 27.696]]}}, {"contact_face": "(10-11)", "contact_strains_percent": [0.3, -4.3], "area_angstrom2": 113.3, "formula": "Be70Bi48Te72", "electron_barrier_eV": 1.71, "hole_barrier_eV": 0.69, "interface_energy_J_per_m2": 0.7, "rough_electron_barriers_at_the_semiconductors_upper_and_lower_faces_from_the_field_in_its_middle_eV": [2.11, 1.32], "k_mesh": [4, 2, 1], "largest_force_eV_per_angstrom": 0.042, "relaxation_settled": true, "thickest_mixed_layer_angstrom": 0.0, "contact_atoms": 48, "contact_atoms_over_3.6_angstrom_from_the_semiconductors": 42, "structure_from_the_learned_potential": {"lattice_angstrom": [[-8.005, 5.66, 0.0], [-4.002, -11.32, 0.0], [-1.051, 4.468, 46.623]], "species": ["Bi", "Bi", "Bi", "Bi", "Bi", "Bi", "Bi", "Bi", "Bi", "Bi", "Bi", "Bi", "Te", "Te", "Te", "Te", "Te", "Be", "Be", "Be", "Be", "Be", "Be", "Be", "Be", "Be", "Be", "Te", "Te", "Te", "Te", "Te", "Te", "Te", "Te", "Te", "Te", "Be", "Be", "Be", "Be", "Be", "Be", "Be", "Be", "Be", "Be", "Te", "Te", "Te", "Te", "Te", "Te", "Te", "Te", "Te", "Te", "Be", "Be", "Be", "Be", "Be", "Te", "Te", "Te", "Te", "Te", "Be", "Be", "Be", "Be", "Be", "Te", "Te", "Te", "Te", "Te", "Be", "Be", "Be", "Be", "Be", "Te", "Te", "Te", "Te", "Te", "Be", "Be", "Be", "Be", "Be", "Te", "Te", "Te", "Te", "Te", "Be", "Be", "Be", "Be", "Be", "Te", "Te", "Te", "Te", "Te", "Be", "Be", "Be", "Be", "Be", "Te", "Te", "Te", "Te", "Te", "Be", "Be", "Be", "Be", "Be", "Te", "Te", "Te", "Te", "Te", "Be", "Be", "Be", "Be", "Be", "Be", "Be", "Te", "Te", "Be", "Te", "Be", "Te", "Te", "Be", "Be", "Be", "Be", "Be", "Te", "Be", "Te", "Te", "Te", "Te", "Te", "Te", "Bi", "Bi", "Bi", "Bi", "Bi", "Bi", "Bi", "Bi", "Bi", "Bi", "Bi", "Bi", "Bi", "Bi", "Bi", "Bi", "Bi", "Bi", "Bi", "Bi", "Bi", "Bi", "Bi", "Bi", "Bi", "Bi", "Bi", "Bi", "Bi", "Bi", "Bi", "Bi", "Bi", "Bi", "Bi", "Bi"], "cartesian_positions_angstrom": [[-5.292, -7.214, -18.817], [-1.242, -0.68, -18.784], [-9.194, 0.255, -18.783], [-5.242, -2.464, -18.814], [-9.158, -4.439, -18.797], [-5.213, 2.204, -18.757], [-3.815, -9.732, -17.343], [-3.851, -5.013, -17.321], [-7.848, 2.52, -17.243], [-3.852, -0.296, -17.222], [-7.837, -2.189, -17.215], [-7.866, -6.875, -17.192], [-6.008, -4.152, -14.16], [-6.002, 1.494, -14.152], [-1.991, 1.516, -14.143], [-9.99, -4.175, -14.137], [-1.985, -4.151, -14.128], [-3.989, 0.338, -13.612], [-7.988, -5.323, -13.569], [-4.002, -5.279, -13.558], [-7.998, 0.364, -13.529], [-4.0, -10.944, -13.527], [-10.004, -2.841, -12.05], [-5.997, -2.846, -12.057], [-6.0, 2.812, -12.055], [-5.994, -8.504, -12.045], [-1.994, -2.838, -12.04], [-3.997, -7.079, -12.01], [-3.994, -1.423, -12.017], [-8.001, -1.432, -11.994], [-7.998, -7.095, -12.004], [-7.997, 4.236, -11.994], [-1.994, 1.414, -10.018], [-9.998, -4.242, -10.02], [-5.999, 1.415, -10.021], [-5.999, -4.244, -10.023], [-1.998, -4.242, -10.014], [-3.998, -0.001, -9.992], [-3.998, -5.66, -9.984], [-8.0, -5.664, -9.985], [-8.003, -0.0, -9.978], [-7.996, 5.661, -9.976], [-6.001, 2.826, -8.006], [-6.002, -8.495, -8.006], [-10.004, -2.833, -8.005], [-6.001, -2.834, -8.007], [-2.0, -2.832, -8.003], [-4.0, -1.418, -8.006], [-8.001, -7.081, -8.0], [-4.0, -7.08, -8.003], [-8.002, -1.42, -7.999], [-8.001, 4.24, -7.999], [-6.004, -4.245, -6.004], [-6.004, 1.415, -6.004], [-2.001, -4.245, -6.004], [-6.004, -9.905, -6.004], [-10.006, -4.245, -6.004], [-4.002, 0.0, -6.004], [-8.005, -5.66, -6.004], [0.0, 0.0, -6.004], [-4.002, -5.66, -6.004], [-8.005, 0.0, -6.004], [-4.002, -1.415, -4.002], [-8.005, -7.075, -4.002], [-8.005, 4.245, -4.002], [-4.002, -7.075, -4.002], [-8.005, -1.415, -4.002], [-6.004, -8.49, -4.002], [-6.004, -2.83, -4.002], [-10.006, -2.83, -4.002], [-2.001, -2.83, -4.002], [-6.004, 2.83, -4.002], [-6.004, -9.905, -2.001], [-6.004, -4.245, -2.001], [-10.006, -4.245, -2.001], [-2.001, -4.245, -2.001], [-6.004, 1.415, -2.001], [-4.002, -5.66, -2.001], [-4.002, 0.0, -2.001], [-8.005, 0.0, -2.001], [-4.002, -11.32, -2.001], [-8.005, -5.66, -2.001], [-4.002, -7.075, 0.0], [-4.002, -1.415, 0.0], [-8.005, -1.415, 0.0], [-8.005, 4.245, 0.0], [-8.005, -7.075, 0.0], [-2.001, -2.83, 0.0], [-6.004, -8.49, 0.0], [-6.004, 2.83, 0.0], [-10.006, -2.83, 0.0], [-6.004, -2.83, 0.0], [-2.001, -4.245, 2.001], [-6.004, -9.905, 2.001], [-6.004, 1.415, 2.001], [-10.006, -4.245, 2.001], [-6.004, -4.245, 2.001], [-4.002, -11.32, 2.001], [-4.002, -5.66, 2.001], [-8.005, -5.66, 2.001], [-8.005, 0.0, 2.001], [-4.002, 0.0, 2.001], [-8.005, 4.245, 4.002], [-4.002, -7.075, 4.002], [-8.005, -7.075, 4.002], [-8.005, -1.415, 4.002], [-4.002, -1.415, 4.002], [-10.006, -2.83, 4.002], [-2.001, -2.83, 4.002], [-6.004, -2.83, 4.002], [-6.004, 2.83, 4.002], [-6.004, -8.49, 4.002], [-10.006, -4.245, 6.004], [-2.001, -4.245, 6.004], [-6.004, -4.245, 6.004], [-6.004, 1.415, 6.004], [-6.004, -9.905, 6.004], [-8.005, 0.0, 6.004], [-4.002, -11.32, 6.004], [-4.002, 0.0, 6.004], [-8.005, -5.66, 6.004], [-4.002, -5.66, 6.004], [-8.005, -1.402, 8.015], [-4.005, -7.079, 7.988], [-7.996, 4.258, 8.021], [-3.998, -1.402, 8.021], [-8.0, -7.067, 8.026], [-6.009, -2.814, 7.988], [-6.0, 2.831, 8.002], [-1.992, -2.815, 7.995], [-6.004, -8.496, 8.003], [-10.002, -2.831, 8.005], [-8.021, -0.01, 10.068], [-3.983, -5.628, 9.965], [-6.001, -4.239, 9.987], [-1.994, -4.235, 9.968], [-8.017, -5.653, 10.072], [-5.994, 1.399, 10.006], [-7.99, 5.613, 10.108], [-1.992, 1.394, 10.019], [-10.014, -4.25, 10.003], [-3.992, -0.026, 10.083], [-6.026, -8.085, 11.522], [-5.984, -2.434, 11.556], [-6.007, 3.204, 11.56], [-9.995, -2.687, 11.856], [-7.988, -1.326, 12.131], [-2.035, -2.814, 11.94], [-4.024, -6.914, 12.011], [-8.02, 4.265, 12.172], [-8.012, -6.971, 12.18], [-3.989, -1.316, 12.162], [-2.505, -4.239, 13.966], [-10.732, -3.682, 13.976], [-5.482, -4.11, 15.518], [-9.688, -1.184, 15.695], [-5.654, -8.755, 15.682], [-5.586, 0.537, 15.778], [-9.537, 3.382, 15.982], [-9.726, -5.717, 15.806], [-4.345, -6.458, 17.219], [-4.292, -1.954, 17.29], [-8.025, -3.688, 17.266], [-8.158, -8.707, 17.43], [-8.1, 0.974, 17.464], [-12.292, -5.229, 17.385], [-7.151, -1.149, 19.821], [-11.152, 1.57, 19.749], [-11.128, -3.167, 19.66], [-7.087, 3.43, 19.656], [-7.248, -5.732, 19.644], [-3.179, 0.738, 19.767], [-9.62, 3.701, 21.278], [-5.787, 1.114, 21.363], [-5.724, -3.68, 21.311], [-5.69, -8.394, 21.235], [-9.787, -0.851, 21.32], [-9.806, -5.535, 21.264], [-8.723, -2.978, 23.763], [-4.73, -5.735, 23.796], [-12.758, -4.72, 23.734], [-8.746, 1.809, 23.73], [-8.725, -7.668, 23.754], [-4.663, -1.066, 23.774], [-3.341, -3.512, 25.327], [-7.255, -0.804, 25.31], [-7.35, -5.456, 25.33], [-3.338, 1.206, 25.305], [-11.312, -2.581, 25.323], [-7.322, 4.006, 25.29]]}, "structure_relaxed_in_r2scan": {"lattice_angstrom": [[-8.005, 5.66, 0.0], [-4.002, -11.32, 0.0], [-1.013, 4.435, 46.574]], "species": ["Bi", "Bi", "Bi", "Bi", "Bi", "Bi", "Bi", "Bi", "Bi", "Bi", "Bi", "Bi", "Te", "Te", "Te", "Te", "Te", "Be", "Be", "Be", "Be", "Be", "Be", "Be", "Be", "Be", "Be", "Te", "Te", "Te", "Te", "Te", "Te", "Te", "Te", "Te", "Te", "Be", "Be", "Be", "Be", "Be", "Be", "Be", "Be", "Be", "Be", "Te", "Te", "Te", "Te", "Te", "Te", "Te", "Te", "Te", "Te", "Be", "Be", "Be", "Be", "Be", "Te", "Te", "Te", "Te", "Te", "Be", "Be", "Be", "Be", "Be", "Te", "Te", "Te", "Te", "Te", "Be", "Be", "Be", "Be", "Be", "Te", "Te", "Te", "Te", "Te", "Be", "Be", "Be", "Be", "Be", "Te", "Te", "Te", "Te", "Te", "Be", "Be", "Be", "Be", "Be", "Te", "Te", "Te", "Te", "Te", "Be", "Be", "Be", "Be", "Be", "Te", "Te", "Te", "Te", "Te", "Be", "Be", "Be", "Be", "Be", "Te", "Te", "Te", "Te", "Te", "Be", "Be", "Be", "Be", "Be", "Be", "Be", "Te", "Te", "Be", "Te", "Be", "Te", "Te", "Be", "Be", "Be", "Be", "Be", "Te", "Be", "Te", "Te", "Te", "Te", "Te", "Te", "Bi", "Bi", "Bi", "Bi", "Bi", "Bi", "Bi", "Bi", "Bi", "Bi", "Bi", "Bi", "Bi", "Bi", "Bi", "Bi", "Bi", "Bi", "Bi", "Bi", "Bi", "Bi", "Bi", "Bi", "Bi", "Bi", "Bi", "Bi", "Bi", "Bi", "Bi", "Bi", "Bi", "Bi", "Bi", "Bi"], "cartesian_positions_angstrom": [[-5.321, -7.258, -18.803], [-1.312, -0.651, -18.806], [-9.242, 0.292, -18.843], [-5.309, -2.455, -18.808], [-9.208, -4.394, -18.824], [-5.256, 2.253, -18.792], [-3.843, -9.773, -17.324], [-3.857, -5.065, -17.33], [-7.886, 2.54, -17.278], [-3.894, -0.306, -17.205], [-7.914, -2.135, -17.224], [-7.911, -6.858, -17.189], [-5.995, -4.166, -14.149], [-5.989, 1.487, -14.13], [-1.983, 1.506, -14.135], [-9.979, -4.174, -14.109], [-1.978, -4.165, -14.113], [-3.978, 0.292, -13.662], [-7.979, -5.346, -13.586], [-3.99, -5.318, -13.582], [-7.986, 0.348, -13.537], [-3.991, -10.959, -13.536], [-9.993, -2.848, -12.034], [-5.99, -2.856, -12.056], [-5.991, 2.805, -12.047], [-5.992, -8.513, -12.043], [-1.99, -2.846, -12.035], [-3.992, -7.095, -12.003], [-3.992, -1.435, -12.019], [-7.991, -1.441, -11.988], [-7.993, -7.104, -11.996], [-7.992, 4.223, -11.992], [-1.994, 1.412, -10.016], [-9.999, -4.245, -10.01], [-5.996, 1.413, -10.016], [-5.996, -4.247, -10.02], [-1.994, -4.246, -10.011], [-3.996, -0.008, -10.0], [-3.995, -5.665, -9.988], [-7.998, -5.665, -9.987], [-7.997, -0.004, -9.98], [-7.996, 5.656, -9.98], [-5.998, 2.823, -8.003], [-6.0, -8.497, -8.003], [-10.002, -2.835, -7.999], [-5.998, -2.837, -8.005], [-1.999, -2.835, -8.001], [-3.999, -1.418, -8.008], [-8.001, -7.08, -8.002], [-4.0, -7.08, -8.003], [-8.001, -1.421, -7.999], [-8.0, 4.238, -8.0], [-6.004, -4.245, -6.004], [-6.004, 1.415, -6.004], [-2.001, -4.245, -6.004], [-6.004, -9.905, -6.004], [-10.006, -4.245, -6.004], [-4.002, 0.0, -6.004], [-8.005, -5.66, -6.004], [0.0, 0.0, -6.004], [-4.002, -5.66, -6.004], [-8.005, 0.0, -6.004], [-4.002, -1.415, -4.002], [-8.005, -7.075, -4.002], [-8.005, 4.245, -4.002], [-4.002, -7.075, -4.002], [-8.005, -1.415, -4.002], [-6.004, -8.49, -4.002], [-6.004, -2.83, -4.002], [-10.006, -2.83, -4.002], [-2.001, -2.83, -4.002], [-6.004, 2.83, -4.002], [-6.004, -9.905, -2.001], [-6.004, -4.245, -2.001], [-10.006, -4.245, -2.001], [-2.001, -4.245, -2.001], [-6.004, 1.415, -2.001], [-4.002, -5.66, -2.001], [-4.002, 0.0, -2.001], [-8.005, 0.0, -2.001], [-4.002, -11.32, -2.001], [-8.005, -5.66, -2.001], [-4.002, -7.075, 0.0], [-4.002, -1.415, 0.0], [-8.005, -1.415, 0.0], [-8.005, 4.245, 0.0], [-8.005, -7.075, 0.0], [-2.001, -2.83, 0.0], [-6.004, -8.49, 0.0], [-6.004, 2.83, 0.0], [-10.006, -2.83, 0.0], [-6.004, -2.83, 0.0], [-2.001, -4.245, 2.001], [-6.004, -9.905, 2.001], [-6.004, 1.415, 2.001], [-10.006, -4.245, 2.001], [-6.004, -4.245, 2.001], [-4.002, -11.32, 2.001], [-4.002, -5.66, 2.001], [-8.005, -5.66, 2.001], [-8.005, 0.0, 2.001], [-4.002, 0.0, 2.001], [-8.005, 4.245, 4.002], [-4.002, -7.075, 4.002], [-8.005, -7.075, 4.002], [-8.005, -1.415, 4.002], [-4.002, -1.415, 4.002], [-10.006, -2.83, 4.002], [-2.001, -2.83, 4.002], [-6.004, -2.83, 4.002], [-6.004, 2.83, 4.002], [-6.004, -8.49, 4.002], [-10.006, -4.245, 6.004], [-2.001, -4.245, 6.004], [-6.004, -4.245, 6.004], [-6.004, 1.415, 6.004], [-6.004, -9.905, 6.004], [-8.005, 0.0, 6.004], [-4.002, -11.32, 6.004], [-4.002, 0.0, 6.004], [-8.005, -5.66, 6.004], [-4.002, -5.66, 6.004], [-8.002, -1.401, 8.01], [-3.994, -7.068, 7.995], [-7.997, 4.266, 8.015], [-3.993, -1.398, 8.009], [-7.993, -7.06, 8.022], [-6.002, -2.811, 7.99], [-5.998, 2.848, 7.989], [-1.987, -2.813, 7.996], [-5.993, -8.482, 7.996], [-9.996, -2.83, 8.008], [-8.011, 0.003, 10.05], [-3.97, -5.623, 9.982], [-5.992, -4.233, 9.998], [-1.985, -4.222, 9.981], [-8.007, -5.646, 10.064], [-5.993, 1.417, 9.984], [-7.967, 5.64, 10.084], [-1.972, 1.414, 10.006], [-9.995, -4.236, 10.006], [-3.985, 0.016, 10.037], [-6.002, -8.09, 11.543], [-5.963, -2.418, 11.553], [-5.996, 3.211, 11.541], [-9.972, -2.723, 11.898], [-7.982, -1.324, 12.102], [-1.995, -2.706, 11.874], [-3.994, -6.927, 12.035], [-7.997, 4.301, 12.138], [-7.999, -6.976, 12.166], [-3.979, -1.262, 12.105], [-2.507, -3.971, 13.963], [-10.624, -3.726, 14.043], [-5.634, -4.081, 15.603], [-9.744, -0.869, 15.375], [-5.624, -8.727, 15.583], [-5.493, 0.517, 15.798], [-9.565, 3.326, 16.218], [-9.678, -5.819, 15.802], [-4.291, -6.435, 17.124], [-4.37, -1.992, 17.404], [-8.109, -3.762, 17.397], [-8.067, -8.73, 17.462], [-8.031, 0.756, 17.483], [-12.31, -5.282, 17.258], [-7.169, -1.157, 19.866], [-11.186, 1.574, 19.813], [-11.19, -3.142, 19.677], [-7.197, 3.48, 19.626], [-7.285, -5.73, 19.626], [-3.22, 0.738, 19.807], [-9.681, 3.692, 21.342], [-5.827, 1.149, 21.36], [-5.752, -3.747, 21.397], [-5.701, -8.453, 21.33], [-9.805, -0.963, 21.337], [-9.868, -5.572, 21.233], [-8.755, -2.999, 23.707], [-4.746, -5.726, 23.733], [-12.795, -4.735, 23.657], [-8.74, 1.77, 23.731], [-8.728, -7.682, 23.691], [-4.731, -1.038, 23.688], [-3.346, -3.522, 25.295], [-7.3, -0.862, 25.284], [-7.33, -5.517, 25.31], [-3.364, 1.182, 25.273], [-11.307, -2.663, 25.313], [-7.274, 3.905, 25.298]]}}], "notes_on_the_results": {"notes": ["the search could add or remove atoms at the chemical potentials given, as if from a reservoir, and the interface energy includes what that gained; had the two crystals been their only source, with pure elements left over, the same cells would give 0.70 J/m², or less if those elements reacted in turn"]}, "run_times": ["structure search with the learned potential PET-MAD, 3 runs (152 to 190 atoms): 573 to 898 s each on 16 vCPUs (AMD EPYC).", "r²SCAN relaxation in our DFT code, 2 runs (152 to 160 atoms): 533 to 571 s each on 16 vCPUs (AMD EPYC).", "r²SCAN single point in our DFT code (152 atoms): 599 s on 16 vCPUs (AMD EPYC).", "r²SCAN single point in our DFT code, 2 runs (160 to 190 atoms): 100 to 169 s each on 60 vCPUs (Intel Xeon).", "r²SCAN relaxation in our DFT code (190 atoms): 195 s on 60 vCPUs (Intel Xeon)."]}